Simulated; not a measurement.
{"formula": "Ti2NbGa", "space_group": "P4/mmm", "property": "optical response and colour of a metal", "method": {"name": "r²SCAN", "program": "dft", "known_error": "In our tests on 21 metals, its reflectance near 633 nm missed the measured one by 4 percentage points in the median, but by 19 to 28 in copper, TiN and AuAl₂, and in an earlier test by 38 in VN."}, "notes": ["The spectrum is that of independent particles, without local fields or spin–orbit coupling. The free electrons' damping isn't calculated, but taken as 0.1 eV. The transitions between bands are smeared by 0.1 eV, and their lifetimes, which would smooth peaks and dips, are left out.", "A reflectance is a flat surface's at normal incidence, and the colour is that of its mirror reflection in daylight. They and ε are means over polarisations. The film is free-standing and has that mean ε, and the sunlight is AM1.5G. The sphere is far smaller than the wavelength, and a value for a range is a mean over photon energy.", "These are the figures of the magnetic order that is given, and can change much with that order. The plasma energy and colour can be far off if the moments are false.", "The lowest plasmon is taken as the first energy at which ε₁ rises through zero with an ε₂ under 2, or under 5 if that zero is sharp. The strongest peak of energy loss can lie far higher. Over 8 eV ε₁ often grazes zero, so the plasmon can be many eV wide, and another zero could have counted. Its energy hasn't been tested against measurement."], "caution": "The crystal's structure or ground state is in some doubt; see the notes after the results.", "structure": {"cell": {"a": 4.252, "c": 3.626}, "sites": [["Ti", "2e", 0, 0.5, 0.5], ["Nb", "1a", 0, 0, 0], ["Ga", "1c", 0.5, 0.5, 0]], "relaxed_in": "r²SCAN", "starting_structure": "a calculated one from the Alexandria database"}, "values": {"unscreened_plasma_energy_of_free_electrons_eV": 3.74, "least_unscreened_plasma_energy_over_polarisations_eV": 3.33, "polarisation_of_plasmon_and_onset": "along c", "lowest_plasmon_eV": 18.29, "interband_onset_eV": null, "reflectance_percent": {"450 nm": 56, "550 nm": 56, "633 nm": 53, "650 nm": 55}, "permittivity_at_633_nm": {"ε1": 2.2, "ε2": 21}, "interband_ε2": {"0.5 eV": 61, "0.75 eV": 42, "1 eV": 38, "1.25 eV": 35, "1.5 eV": 36, "2 eV": 22, "3 eV": 17, "5 eV": 7.7}, "colour_CIELAB": {"L*": 79, "a*": -2, "b*": 0, "C*": 2}, "sunlight_absorbed_by_an_opaque_piece_percent": 40, "daylight_through_a_10_nm_film_percent": 19, "width_of_hyperbolic_range_eV": 0.0, "absorption_of_a_small_sphere_in_water_um2_per_um3": {"400 to 700 nm": 12, "700 to 1350 nm": 4.0}, "mean_interband_ε2_from_800_to_2500_nm": 40}, "ground_state": {"method": "r²SCAN", "program": "dft", "energy_above_hull_meV_per_atom": 40, "magnetic_order": "antiferromagnetic"}, "notes_on_the_results": {"notes": ["The free electrons' plasma energy is 3.74 eV (3.3 across c and 4.5 along c). The plasmon is given for light polarised along c, where the crystal conducts best. That polarisation's ε₁ first rises through zero at 1.11 eV, but with an ε₂ of 39 that is too damped to count as a plasmon. The lowest zero that is sharp, or has little loss, is the plasmon at 18.29 eV.", "Up to 8 eV, the mean ε₂ of the transitions between bands has a local peak of 9.6 at 5.6 eV. For light polarised along c, the ε₂ of the transitions between bands is already over 1 at 0.3 eV, the lowest energy that is looked at, so no onset is given. A clear window, in which it stays under 1 just above the plasmon, is looked for only where the plasmon lies under 5 eV.", "At 633 nm, by axis, ε is 4.3 + 23i across c and −2.0 + 18i along c.", "The absorption of a small sphere of it in water has no strong, clear peak between 0.5 and 5 eV, but rises to 70 μm² per μm³ by 5 eV. The sphere's plasmon needs ε₁ near −3.5 and a small ε₂.", "From 2.95 eV to 3.59 eV, ε₁ is negative for one polarisation and positive for another, and that is the widest of several such stretches. But to count as hyperbolic it has to be larger in size than ε₂ in both, and no such range is 0.05 eV wide. Within that stretch it comes nearest at 3.40 eV, where ε is −4.2 + 16i across c and 2.3 + 15i along c.", "The remaining notes are on the crystal's structure and ground state.", "The crystal lies 40 meV per atom above another structure of this formula, one built by analogy with a form of Ti₂NbAl, in space group Cmcm.", "DFT often gives a metal weak moments that the real one lacks, so this one's may not be real."]}, "run_times": {"this_property": ["r²SCAN single point with independent-particle optics (8 atoms, 1,536 k-points, 384-point k-mesh for the optics, 122 bands, k·p interpolation between the k-points, spin-polarised): 24 s on 16 vCPUs (AMD EPYC)."]}}